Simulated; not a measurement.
{"formula": "MnTi2O5", "space_group": "Cmcm", "property": "relaxed structure and formation energy", "method": {"name": "r²SCAN+U (U = 1.7 eV on Mn and 1.4 eV on Ti)", "program": "dft", "known_error": "On oxides and halides with a U in our tests, it missed measured formation enthalpies by 0.03 eV per atom and volumes by 1% on average. Its competing phases and elements may have used any of our builds. Put on one zero, their energies agreed within 0.13 meV per atom in nine of ten, but about one magnetic run in fifty ended in another state."}, "notes": ["A learned potential took the relaxation's first steps, and DFT finished it. No distortion of lower symmetry was looked for, except any that an order of spins or orbitals brings, so the crystal may be unstable against one.", "The hull is built from a list of measured and predicted phases of these elements, in the same method. Most of those were relaxed by a learned potential and then loosely by DFT, which in a few left the potential's cell as it was.", "The energies of the metals with a U, and of O₂, F₂ and Cl₂, each have a shift that is fitted to measured formation enthalpies.", "A label such as O1 counts that element's sites, in the structure's order.", "The formation energy is relative to Mn's fitted energy, Ti's fitted energy and O₂'s fitted energy.", "Its gap is called direct or indirect in the zone of the magnetic cell, which is twice as large as the crystal's primitive cell and folds its bands.", "In our tests on oxides of divalent Mn or Ni, the gap in r²SCAN with a U was mostly too narrow, by up to 1.8 eV.", "r²SCAN+U can choose the wrong magnetic order, or give one to a crystal that really has none."], "values": {"formation_energy_eV_per_atom": -2.997, "energy_above_hull_meV_per_atom": 16, "band_gap_eV": 1.97, "gap_is_direct": false, "least_direct_gap_eV": 2.0, "density_g_per_cm3": 4.04, "volume_Å3_per_atom": 11.85, "magnetic_order": "antiferromagnetic", "kind_of_order_is_decided_in_this_method": true, "net_moment_μB_per_formula_unit": 0.0, "dimensions_of_bonding": 3, "is_polar": false, "nearest_neighbours_Å": {"Ti–O": 1.81, "Mn–O": 2.04}, "neighbours": {"Mn": "6 O (2 at 2.04, 2 at 2.13 and 2 at 2.32 Å)", "Ti": "6 O at 1.81 to 2.21 Å", "O1": "2 Ti at 2.02 Å and 2 Mn at 2.13 Å", "O2": "2 Ti at 1.81 and 2.00 Å and 1 Mn at 2.04 Å", "O3": "3 Ti (2 at 1.94 and 1 at 2.21 Å, the nearest two 147° apart) and 1 Mn at 2.32 Å"}, "shortest_distances_of_other_pairs_Å": {"Ti–Ti": 2.95, "Mn–Ti": 3.18, "Mn–Mn": 3.73}, "lowest_mixture_of_other_formulas": [{"formula": "MnTiO3", "space_group": "R-3", "share_of_atoms": 0.625, "formation_energy_eV_per_atom": -2.84, "structure_is_from": "the Materials Project"}, {"formula": "TiO2", "space_group": "I4_1/amd", "share_of_atoms": 0.375, "formation_energy_eV_per_atom": -3.301, "structure_is_from": "the Materials Project"}], "energy_above_that_mixture_meV_per_atom": 16}, "structure": {"cell": {"a": 3.725, "b": 9.916, "c": 10.263}, "sites": [["Mn", "4c", 0, 0.1916, 0.25], ["Ti", "8f", 0, 0.1319, 0.5664], ["O", "4c", 0, 0.7959, 0.25], ["O", "8f", 0, 0.0456, 0.1094], ["O", "8f", 0, 0.3139, 0.0575]], "relaxed_in": "r²SCAN+U (U = 1.7 eV on Mn and 1.4 eV on Ti)", "before_relaxation": {"source": "a calculated one from the Open Quantum Materials Database", "space_group": "Cmcm", "cell": {"a": 3.744, "b": 9.888, "c": 10.197}, "sites": [["Mn", "4c", 0, 0.1932, 0.25], ["Ti", "8f", 0, 0.133, 0.5657], ["O", "4c", 0, 0.7953, 0.25], ["O", "8f", 0, 0.0467, 0.1111], ["O", "8f", 0, 0.3143, 0.057]]}}, "notes_on_the_results": {"notes": ["Through its 6 O, Mn shares edges with 6 Ti, and corners with 2 Mn (Mn–O–Mn 122°) and 2 Ti. Through its 6 O, Ti shares edges with 3 Mn and 3 Ti, and corners with 1 Mn and 3 Ti (Ti–O–Ti 138 to 147°).", "The TiO₂ in the mixture lies 8 meV per atom below its usual form, which is in space group P4_2/mnm (COD 9001681).", "Another structure of this formula, one built by analogy in space group C2/c, lies 19 meV per atom above the crystal.", "The relaxed crystal is itself among the listed phases, one built by analogy.", "Occupations of the d shells' natural orbitals, out of 1 for each spin, with U = 1.7 eV on Mn and 1.4 eV on Ti: Mn, majority 1.00, 0.99 × 3, 0.97 and minority 0.09, 0.08, 0.06, 0.03 × 2; Ti, majority 0.30, 0.28, 0.20, 0.17, 0.15 and minority 0.29, 0.28, 0.19, 0.15 × 2."]}, "run_times": {"relaxation_and_ground_state": ["The learned potential PET-OMat, first guess at the structure, which DFT may not use (16 atoms): 13 s on 4 vCPUs (AMD EPYC).", "r²SCAN+U single point, 7 runs (spin-polarised): from 8 s (16 atoms, 40 k-points, light settings) to 18 s (32 atoms, 20 k-points, light settings) on 4 vCPUs (AMD EPYC), summing to 95 s.", "r²SCAN+U single point, 7 runs (spin-polarised): from 8 s (32 atoms, 24 k-points, light settings) to 20 s (32 atoms, 96 k-points) on 16 vCPUs (AMD EPYC), summing to 80 s.", "r²SCAN+U relaxation, 2 runs (spin-polarised): 11 s (16 atoms, 48 k-points, 6 steps) and 37 s (32 atoms, 96 k-points, 5 steps) on 16 vCPUs (AMD EPYC).", "r²SCAN+U single point with band energies, 2 runs (32 atoms, 96 k-points, spin-polarised): 33 s (bands at 40 k-points) and 53 s (bands at 76 k-points) on 16 vCPUs (AMD EPYC).", "Together these used 64 vCPU-minutes."]}}